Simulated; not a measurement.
{"formula": "Ba5Ta4O15", "space_group": "P-3m1", "property": "doping limits", "method": {"name": "r²SCAN supercells of the charged native defects, at one k-point, corrected for their size, and set against HSE06's band edges", "program": "VASP 6.6.1, with our DFT code for the band edges and the permittivity, and pydefect 0.10.1 for the correction", "known_error": "Where two crystals' limits differed by 0.75 eV or more, the one with the lower value had reached the higher measured carrier density in 26 of 26 p-type pairs, mostly against three oxides, and 36 of 47 n-type ones, and in wide gaps the limits can be too hopeful by 0.7 eV or more."}, "notes": ["The limits are from vacancies of Ba, Ta and O; interstitial Ba, Ta and O; the antisites O on Ba, O on Ta, Ba on O, Ta on O and Ta on Ba. Net charges are in brackets, with any spin. With its electrons paired, each is taken at its usual charges, or, if it has none, at growing charges of both signs, up to one that is too great for it, and beyond 4 only as far as its ions' full charges lead. Unpaired electrons are tried where one of those states has a level for them. A listed state needn't be the defect's stable one anywhere in the gap, and at a high charge may include carriers that the host traps beside it. The supercell has 72 atoms, and its images lie 10.0 Å apart. There, at one mean-value k-point, away from Γ, VASP relaxed 127 defect structures with PBEsol, and then, with r²SCAN, each defect's best at each charge that it held. A relaxation stops, often at its first step in the second functional, once it is predicted to gain under 4 meV more in the first or 8 meV in the second, and that gain is counted. One that runs out of steps may have up to 50 meV left. The size correction (after Kumagai and Oba) uses a static permittivity of 19 to 49 by axis.", "A limit is the Fermi level at which the first of these native defects costs nothing, and says nothing of whether a dopant dissolves or is shallow.", "The remaining notes are on the crystal's structure and ground state.", "In a wide-gap oxide of Ti, V, Nb, Ta, Mo or W, the gap in r²SCAN is typically 0 to 15% below the measured edge of absorption, by our tests.", "With spin–orbit coupling a gap in r²SCAN is usually too narrow, so it needn't be nearer the real one than the gap without."], "structure": {"cell": {"a": 5.8, "c": 11.85}, "sites": [["Ba", "1a", 0, 0, 0], ["Ba", "2d", "1/3", "2/3", 0.2114], ["Ba", "2d", "1/3", "2/3", 0.5681], ["Ta", "2c", 0, 0, 0.3137], ["Ta", "2d", "1/3", "2/3", 0.8962], ["O", "3e", 0.5, 0, 0], ["O", "6i", 0.1633, 0.8367, 0.3859], ["O", "6i", 0.1689, 0.8311, 0.8093]], "relaxed_in": "r²SCAN", "starting_structure": "a measured one from the Crystallography Open Database"}, "values": {"host_band_gap_eV": 4.53, "p_type_limit_above_valence_band_eV": 1.29, "n_type_limit_below_conduction_band_eV": 0.07, "growth_for_these_limits": "the best for each doping", "are_only_lower_bounds": true}, "ground_state": {"method": "r²SCAN", "program": "our DFT code", "energy_above_hull_meV_per_atom": 0, "magnetic_order": "none"}, "notes_on_the_results": {"notes": ["Aligned by the mean electrostatic potential, HSE06's valence-band top lies 0.70 eV below r²SCAN's, and its conduction-band bottom 0.24 eV above r²SCAN's, whose gap is 3.58 eV with the supercell's settings. These values leave out spin–orbit coupling, which narrows the ground state's gap by 0.11 eV. HSE06 can make a gap this wide too narrow, and both limits too hopeful. In our tests the limits were up to 0.7 eV too hopeful in main-group oxides and nitrides, and the gaps fell shortest in salts, while those of titanates and a tantalate were about right. The chemical potentials are bounded by the crystal's competing phases, calculated in our DFT code with r²SCAN at 0 K, and by O₂ at 1000 K and 1 bar, with free energies from CODATA and the NIST-JANAF tables. Any lower form of its own formula is ignored.", "p-type limit: 1.29 eV, counted from the valence-band top into the gap. With the Fermi level there, the O vacancy (2+) costs nothing. This is in the growth that favours p-type doping most, with chemical potentials, counted from the elements at 0 K, of −4.70 eV for Ba, −9.89 eV for Ta and −1.10 eV for O, in equilibrium with O₂ gas at 1000 K and 1 bar and solid Ba₄Ta₂O₉ from the Materials Project.", "In that growth, with the Fermi level at the valence-band top, the formation energies, in the order in which the donors would pin it, are −2.58 eV for the O vacancy (2+), −6.34 eV for interstitial Ta (5+), −6.54 eV for Ta on O (7+), −2.97 eV for interstitial Ta (4+, spin 1/2), −4.04 eV for Ta on O (6+, spin 1/2), −2.24 eV for Ba on O (4+), −0.73 eV for Ta on Ba (3+), −1.15 eV for Ta on O (5+), 1.16 eV for interstitial Ba (3+, spin 1/2), 2.02 eV for Ta on O (4+, spin 1/2), 2.16 eV for interstitial Ba (2+), 2.69 eV for Ta on Ba (2+, spin 1/2), 5.34 eV for Ta on O (3+), 4.91 eV for O on Ba (2+), 7.49 eV for Ba on O (3+, spin 1/2), 10.76 eV for Ba on O (2+), 5.45 eV for O on Ba (+, spin 1/2), 13.42 eV for Ta on O (2+, spin 1/2), 14.84 eV for Ba on O (+, spin 1/2) and 17.44 eV for Ta on O (+). Around the O vacancy (2+), its nearest Ta (at first 1.85 Å away) moves about 0.3 Å outwards.", "n-type limit: 0.07 eV, counted from the conduction-band bottom into the gap. With the Fermi level there, the Ta vacancy (5−) costs nothing. By HSE06's edges that is too near the edge to tell whether n-type doping is hindered. This is in the growth that favours n-type doping most, with chemical potentials, counted from the elements at 0 K, of −0.75 eV for Ba, 0.00 eV for Ta and −5.06 eV for O, in equilibrium with elemental Ta and solid Ba₄Ta₂O₉ from the Materials Project.", "In that growth, with the Fermi level at the conduction-band bottom, the formation energies, in the order in which the acceptors would pin it, are −0.37 eV for the Ta vacancy (5−), 1.30 eV for the Ba vacancy (2−), 5.79 eV for O on Ta (7−), 3.99 eV for the Ta vacancy (4−, spin 1/2), 4.11 eV for O on Ba (4−), 6.55 eV for O on Ta (6−, spin 1/2), 5.89 eV for O on Ta (5−), 6.07 eV for O on Ba (3−, spin 1/2), 8.33 eV for O on Ta (4−, spin 1/2), 4.30 eV for interstitial O (2−), 11.30 eV for O on Ta (3−), 7.82 eV for O on Ba (2−), 11.11 eV for Ba on O (2−), 6.13 eV for interstitial O (−, spin 1/2), 14.21 eV for O on Ta (2−, spin 1/2), 8.34 eV for Ta on O (−), 11.29 eV for O on Ba (−, spin 1/2) and 15.90 eV for O on Ta (−). Where a defect costs more at a greater charge, by these energies it never takes that charge with the Fermi level in the gap. Around the Ta vacancy (5−), its 6 nearest O (at first 1.95 to 2.08 Å away) move about 0.3 Å outwards.", "O on Ba (4+), O on Ba (3+) and O on Ta (+) are left out, since each doesn't hold that charge here, and takes electrons from the valence band or from distant atoms. Ba on O (4−), Ba on O (−), Ba on O (3−), Ta on O (3−) and Ta on O (2−) are left out, since each doesn't hold that charge here, and gives electrons to the conduction band or to distant atoms. Whether a defect holds a charge was tested only in PBEsol or r²SCAN, so a state that is left out might be held with the Fermi level between r²SCAN's band edge and HSE06's. The n-type limit lies beyond r²SCAN's own band edge, so such a state could pin the Fermi level sooner. One of the runs for O on Ba (4−) gave no usable energy, so a cheaper form may have been missed. A hole or an electron in a wide orbital that is made of a band's own states is taken to move with that band's edge from r²SCAN to HSE06. The formation energies above include that change, which is 0.70 eV for the Ta vacancy (4−, spin 1/2).", "A self-trapped electron in the perfect crystal, which isn't counted here, costs nothing with the Fermi level perhaps 0.23 eV below the conduction-band bottom, so by this method it pins the Fermi level there first."]}, "run_times": {"this_property": ["Our DFT code, HSE06 single point with band energies (24 atoms, 36 k-points, bands at 1 k-point): 71 s on 16 vCPUs (AMD EPYC).", "Our DFT code, r²SCAN single point with band energies (24 atoms, 75 k-points, bands at 4 k-points): 15 s on 4 vCPUs (AMD EPYC).", "Our DFT code, r²SCAN DFPT Γ-point phonons, permittivity and Born charges with their ground state (24 atoms, 36 k-points, further k-points of its own for the field's response): 56 s on 16 vCPUs (AMD EPYC).", "pydefect, finite-size charge corrections, 166 runs: 1 to 4 s each on 4 vCPUs, summing to 6.5 min.", "Its runs, timed or not, include those on the perfect crystal, and any on an element, but not those behind its hull of competing phases."]}}